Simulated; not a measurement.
{"formula": "CuTaN2", "space_group": "R-3m", "property": "infrared spectrum", "method": {"name": "r²SCAN, from the harmonic vibrations at Γ and the Born charges", "program": "dft", "known_error": "In our tests of r²SCAN on 200 measured infrared and Raman lines of 41 crystals, half of the frequencies were within 1.6% and nine in ten within 7%, soft ones worst, but no intensity was compared with a measurement."}, "notes": ["By symmetry, the optical modes are A1g + Eg, seen in Raman spectra alone; and 2A2u + 2Eu, seen in infrared spectra alone.", "Only a few kinds of bond are examined in naming a mode's motion, so it may also stretch others.", "The lines are at their harmonic, transverse frequencies. Stability away from Γ wasn't calculated. Intensities are areas, averaged over directions and for a mole of the formula as it's written. A relative one has the largest as 100, and is null where symmetry forbids the line. Brackets give the direction of the field that is absorbed. Only the main shares of the kinetic energy are given.", "The values leave out spin–orbit coupling."], "structure": {"cell": {"a": 3.139, "c": 17.389}, "sites": [["Cu", "3a", 0, 0, 0], ["Ta", "3b", 0, 0, 0.5], ["N", "6c", 0, 0, 0.1061]], "relaxed_in": "r²SCAN", "starting_structure": "a calculated one from the Materials Project"}, "values": {"infrared_active_lines": 4, "strongest_line_cm-1": 188, "its_intensity_km_per_mol": 6383, "total_intensity_km_per_mol": 8138, "highest_polar_longitudinal_frequency_cm-1": 708, "lines": [{"frequency_cm-1": 67, "symmetry": "Eu (⊥ c)", "relative_intensity": 13, "raman_active": false, "kinetic_energy": "Cu 66%, Ta 31%", "motion": "shifts CuN₂ groups"}, {"frequency_cm-1": 188, "symmetry": "Eu (⊥ c)", "relative_intensity": 100, "raman_active": false, "kinetic_energy": "N 87%", "motion": "bends CuN₂ groups"}, {"frequency_cm-1": 251, "symmetry": "A2u (∥ c)", "relative_intensity": 3, "raman_active": false, "kinetic_energy": "Cu 61%, Ta 32%", "motion": "shifts CuN₂ groups"}, {"frequency_cm-1": 524, "symmetry": "Eg", "relative_intensity": null, "raman_active": true, "kinetic_energy": "N 100%", "motion": "turns CuN₂ groups"}, {"frequency_cm-1": 655, "symmetry": "A2u (∥ c)", "relative_intensity": 12, "raman_active": false, "kinetic_energy": "N 83%, Cu 15%", "motion": "stretches Cu–N antisymmetrically"}, {"frequency_cm-1": 795, "symmetry": "A1g", "relative_intensity": null, "raman_active": true, "kinetic_energy": "N 100%", "motion": "stretches Cu–N symmetrically"}]}, "ground_state": {"method": "r²SCAN", "program": "dft", "energy_above_hull_meV_per_atom": 149, "magnetic_order": "none"}, "notes_on_the_results": {"notes": ["The Born charges, as means over directions and each element's atoms, are 0.40 for Cu, 7.57 for Ta and −3.99 for N. A line's dipole needn't follow from the mean Born charges, since their principal values run from 4.69 to 9.01 for Ta and from −4.76 to −2.45 for N.", "The remaining notes are on the crystal's structure and ground state.", "At its size, the gap in r²SCAN is typically 20 to 40% too narrow, by our tests, and can be under half the real one."]}, "run_times": {"this_property": ["r²SCAN DFPT Γ-point phonons, permittivity and Born charges with their ground state (4 atoms, 500 k-points, 1,372-point k-mesh for the density and further k-points of its own for the field's response): 18 s on 16 vCPUs (AMD EPYC)."]}}